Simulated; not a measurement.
{"formula": "LiYb(CN2)2", "space_group": "Pbcn", "property": "band gap", "method": {"name": "HSE06, without phonons or spin–orbit coupling", "program": "dft", "known_error": "We have no test on such magnets, and in our tests on 44 magnetic insulators of 3d metals HSE06 missed the measured gap by 0.7 eV on average."}, "notes": ["The least direct gap is taken within one spin.", "HSE06's band edges were sought on its k-mesh, at points where the ground state's bands lie at or near their edges, and where its own levels pointed to a narrower gap. So a place that symmetry doesn't fix is usually taken from those bands, and is only rough.", "Spin–orbit coupling, which is left out, splits a partly filled f shell, and may change this gap markedly.", "Coordinates of k are in the reciprocal axes of the conventional cell.", "The remaining notes are on the crystal's structure and ground state.", "r²SCAN binds trivalent Yb too weakly, by about 0.6 eV for each Yb atom beyond its usual error, and divalent YbCl₂ by 0.4, in our tests against measurement. It also puts Yb's filled 4f levels too high, which narrows the gap of a compound of divalent Yb or closes it.", "r²SCAN can choose the wrong magnetic order, or give one to a crystal that really has none."], "caution": "The crystal's structure or ground state is in some doubt; see the notes after the results.", "values": {"band_gap_eV": 2.97, "gap_type": "between opposite spins", "valence_top_at": "Γ", "conduction_bottom_at": "near k = (0, 0.11, 0)", "least_direct_gap_eV": 2.99, "least_direct_gap_at": "Γ", "band_gap_with_spin_orbit_eV": null, "sizes_of_the_largest_moments_within_atomic_spheres_μB": {"Yb": 0.98}}, "structure": {"cell": {"a": 9.807, "b": 6.863, "c": 5.988}, "sites": [["Li", "4c", 0, 0.108, 0.25], ["Yb", "4c", 0, 0.6376, 0.25], ["C", "8d", 0.2478, 0.1142, 0.5792], ["N", "8d", 0.1241, 0.1205, 0.5845], ["N", "8d", 0.1265, 0.3929, 0.0739]], "relaxed_in": "r²SCAN", "starting_structure": "a calculated one from the Materials Project"}, "ground_state": {"method": "r²SCAN", "program": "dft", "energy_above_hull_meV_per_atom": 0, "band_gap_eV": 0.21, "band_gap_with_spin_orbit_eV": 0.2, "magnetic_order": "ferromagnetic", "kind_of_order_is_decided_in_this_method": false}, "notes_on_the_results": {"notes": ["The valence top is in the majority spin, and the conduction bottom in the other.", "At their nearest, the two edges' k-points lie 0.10 Å⁻¹ apart.", "HSE06 with spin–orbit coupling isn't set up here for magnets. The change that the coupling makes in r²SCAN would leave a gap of 2.96 eV, but what it does to this partly filled shell there needn't hold in HSE06.", "The remaining notes are on the crystal's structure and ground state.", "Learned potentials relaxed some other structures of this formula and put them higher, and DFT didn't calculate them, so one may still be lower.", "The magnetic order is undecided, since the lowest states are too close to rank with confidence.", "The gap depends on the order: in r²SCAN and on the same k-points, another state, with opposed spins and no net moment, has a gap that is 0.09 eV wider.", "A distortion to a lower symmetry shifts atoms by up to 0.07 Å, which is averaged out in the structure that is given."]}, "run_times": {"this_property": ["HSE06 single point with band energies, 2 runs (32 atoms, 24 k-points, spin-polarised): 58 min (bands at 4 k-points) and 72 min (bands at 6 k-points) on 16 vCPUs (AMD EPYC)."]}}